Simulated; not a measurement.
{"formula": "NaTlTcCl6", "space_group": "P-31c", "property": "band gap", "method": {"name": "HSE06, without phonons or spin–orbit coupling", "program": "dft", "known_error": "In our one test on a magnet of a 4d or 5d metal HSE06's gap was about 2 eV wider than the measured one, and in 44 magnetic insulators of 3d metals it missed by 0.7 eV on average."}, "notes": ["Whether the gap is direct is judged in the zone of the magnetic cell, which is twice as large as the crystal's primitive cell and folds its bands.", "Excitations within a partly filled d shell can absorb light far below this gap.", "Spin–orbit coupling, which is left out, may change this gap.", "The remaining notes are on the crystal's structure and ground state.", "r²SCAN+rVV10 can choose the wrong magnetic order, or give one to a crystal that really has none."], "structure": {"cell": {"a": 6.816, "c": 12.665}, "sites": [["Na", "2c", "1/3", "2/3", 0.25], ["Tl", "2b", 0, 0, 0], ["Tc", "2d", "2/3", "1/3", 0.25], ["Cl", "12i", 0.0437, 0.393, 0.6412]], "relaxed_in": "r²SCAN+rVV10", "starting_structure": "a calculated one from the Alexandria database"}, "values": {"band_gap_eV": 2.53, "gap_type": "direct", "least_direct_gap_eV": 2.53, "band_gap_with_spin_orbit_eV": null}, "ground_state": {"method": "r²SCAN+rVV10", "program": "dft", "energy_above_hull_meV_per_atom": 63, "band_gap_eV": 1.81, "band_gap_with_spin_orbit_eV": 1.77, "magnetic_order": "antiferromagnetic"}, "notes_on_the_results": {"notes": ["HSE06 with spin–orbit coupling isn't set up here for magnets. The change that the coupling makes in r²SCAN+rVV10 would leave a gap of 2.49 eV, but what it does to this partly filled shell there needn't hold in HSE06."]}, "run_times": {"this_property": ["HSE06 single point with band energies (36 atoms, 6 k-points, bands at 8 k-points, spin-polarised): 3.5 min on 32 vCPUs (Intel Xeon)."]}}